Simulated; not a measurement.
{"formula": "Sr2YSnO6", "space_group": "P2_1/c", "property": "relaxed structure and formation energy", "method": {"name": "r²SCAN", "program": "dft", "known_error": "On oxides and halides in our tests, it missed measured formation enthalpies by 0.07 eV per atom and volumes by 1% on average. Its competing phases and elements may have used any of our builds. Put on one zero, their energies agreed within 0.13 meV per atom in nine of ten, but about one magnetic run in fifty ended in another state."}, "notes": ["A learned potential took the relaxation's first steps, and DFT finished it. No distortion of lower symmetry was looked for, except any that an order of spins or orbitals brings, so the crystal may be unstable against one.", "The values with spin–orbit coupling rest on a further run, with no atom moved and the spins started along c. All the others leave it out.", "The hull is built from a list of measured and predicted phases of these elements, in the same method. Most of those were relaxed by a learned potential and then loosely by DFT, which in a few left the potential's cell as it was.", "In our tests the cohesive energies of 22 transition metals missed by 0.4 eV per atom on average, and a compound carries its elements' errors in proportion.", "The states at the Fermi level are averaged over about 0.1 eV.", "A label such as O1 counts that element's sites, in the structure's order.", "Our list of phases has no other structure of this formula, so none was compared.", "r²SCAN can give a metal moments that are too large, or that the real one lacks, and can choose the wrong order."], "caution": "Some of these results are doubtful; see the notes after them.", "structure": {"cell": {"a": 5.854, "b": 5.96, "c": 10.167, "beta": 125.06}, "sites": [["Sr", "4e", 0.2614, 0.0416, 0.7491], ["Y", "2a", 0, 0, 0], ["Sn", "2d", 0.5, 0, 0.5], ["O", "4e", 0.1735, 0.0295, 0.261], ["O", "4e", 0.2647, 0.7025, 0.044], ["O", "4e", 0.3493, 0.2231, 0.0486]], "relaxed_in": "r²SCAN", "before_relaxation": {"source": "a calculated one from the Alexandria database", "space_group": "P2_1/c", "cell": {"a": 5.914, "b": 6.027, "c": 10.273, "beta": 125.02}, "sites": [["Sr", "4e", 0.2617, 0.0422, 0.7496], ["Y", "2a", 0, 0, 0], ["Sn", "2d", 0.5, 0, 0.5], ["O", "4e", 0.1707, 0.0316, 0.2604], ["O", "4e", 0.2645, 0.7017, 0.0454], ["O", "4e", 0.3509, 0.221, 0.0497]]}}, "values": {"formation_energy_eV_per_atom": -2.738, "energy_above_hull_meV_per_atom": 89, "cohesive_energy_eV_per_atom": 5.54, "band_gap_eV": 0.0, "states_at_fermi_level_per_eV_per_atom": 0.54, "unenhanced_sommerfeld_coefficient_mJ_per_K2_per_mol_of_atoms": 1.26, "density_g_per_cm3": 5.48, "volume_Å3_per_atom": 14.52, "magnetic_order": "ferromagnetic", "kind_of_order_is_decided_in_this_method": true, "net_moment_μB_per_formula_unit": 1.0, "formation_energy_with_spin_orbit_eV_per_atom": -2.736, "band_gap_with_spin_orbit_eV": 0.0, "states_at_fermi_level_with_spin_orbit_per_eV_per_atom": 0.54, "dimensions_of_bonding": 3, "is_polar": false, "nearest_neighbours_Å": {"Sn–O": 2.06, "Y–O": 2.22, "Sr–O": 2.52}, "neighbours": {"Sr": "8 O at 2.52 to 2.98 Å [2 more O at 3.40 to 3.45 Å]", "Y": "6 O (2 at 2.22 and 4 at 2.24 Å) [YO₆ octahedron]", "Sn": "6 O at 2.06 Å [SnO₆ octahedron]", "O1": "1 Sn at 2.06 Å, 1 Y at 2.24 Å and 2 Sr at 2.52 and 2.62 Å", "O2": "1 Sn at 2.06 Å, 1 Y at 2.22 Å and 3 Sr (1 at 2.55, 1 at 2.78 and 1 at 2.96 Å)", "O3": "1 Sn at 2.06 Å, 1 Y at 2.24 Å and 3 Sr (1 at 2.55, 1 at 2.76 and 1 at 2.98 Å)"}, "shortest_distances_of_other_pairs_Å": {"Sr–Y": 3.43, "Sr–Sn": 3.44}, "lowest_mixture_of_other_formulas": [{"formula": "Sr2SnO4", "space_group": "P4_2/ncm", "share_of_atoms": 0.35, "formation_energy_eV_per_atom": -2.642, "structure_is_from": "the Materials Project"}, {"formula": "Y2O3", "space_group": "Ia-3", "share_of_atoms": 0.25, "formation_energy_eV_per_atom": -3.871, "structure_is_from": "the Materials Project"}, {"formula": "SrSnO3", "space_group": "Pnma", "share_of_atoms": 0.25, "formation_energy_eV_per_atom": -2.482, "structure_is_from": "the Materials Project"}, {"formula": "SrO2", "space_group": "C2/c", "share_of_atoms": 0.15, "formation_energy_eV_per_atom": -2.097, "structure_is_from": "OQMD"}], "energy_above_that_mixture_meV_per_atom": 89}, "notes_on_the_results": {"notes": ["Through its 8 O, Sr shares faces with 1 Y and 1 Sn, edges with 4 Sr, 2 Y and 2 Sn, and corners with 6 Sr, 1 Y and 1 Sn. Through its 6 O, Y shares faces with 2 Sr, edges with 4 Sr, and corners with 2 Sr and 6 Sn. Through its 6 O, Sn shares faces with 2 Sr, edges with 4 Sr, and corners with 2 Sr and 6 Y.", "The formation energy is relative to fcc Sr (ferromagnetic in r²SCAN, unlike the real metal; the moments lower that metal by about 8 meV per Sr atom), hcp Y (ferromagnetic in r²SCAN, unlike the real metal; the moments lower that metal by about 40 meV per Y atom), grey Sn and O₂ molecules.", "The SrO₂ in the mixture lies 9 meV per atom below a measured form, which is in space group I4/mmm (COD 1010114).", "The crystal's carriers and moments are those of holes in its anions' p bands. A functional without exact exchange spreads such holes too far, and so can a hybrid on the same symmetric structure. A real crystal would probably trap them, on single anions or in bonds between two, and not be a magnetic metal."]}, "run_times": {"relaxation_and_ground_state": ["The learned potential PET-MAD, first guess at the structure, which DFT may not use (20 atoms): 10 s on 4 vCPUs (Intel Xeon).", "r²SCAN single point, 2 runs (20 atoms): 24 s (96 k-points, light settings) and 30 s (36 k-points, spin-polarised) on 4 vCPUs (Intel Xeon).", "r²SCAN single point, 19 runs (spin-polarised): from 8 s (20 atoms, 96 k-points, light settings) to 51 s (40 atoms, 48 k-points, light settings) on 16 vCPUs, summing to 8.4 min.", "r²SCAN relaxation (20 atoms, 140 k-points, spin-polarised, 5 steps): 34 s on 16 vCPUs (AMD EPYC).", "r²SCAN single point with band energies, 2 runs (20 atoms, 288 k-points, spin-polarised): 22 s (bands at 20 k-points) and 82 s (bands at 251 k-points) on 16 vCPUs.", "r²SCAN single point with density of states (20 atoms, 64 k-points, 512-point k-mesh for the density of states, spin-polarised): 47 s on 16 vCPUs (Intel Xeon).", "r²SCAN+SOC single point with density of states (20 atoms, 64 k-points, 512-point k-mesh for the density of states): 74 s on 16 vCPUs (AMD EPYC).", "Together these used 3.5 vCPU-hours."]}}